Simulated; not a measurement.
{"formula": "Tl2SeO4", "space_group": "Pnma", "property": "large polarons", "method": {"name": "r²SCAN, by Fröhlich's model and Feynman's solution of it, from the band masses, the Born charges and the vibrations at Γ", "program": "dft", "known_error": "In our tests on six simple semiconductors and halides, the electrons' coupling lay within 20% of the value that follows from measurements in five (listed by Devreese, arXiv:cond-mat/0004497) and was half of it in CuCl (whose measured phonon we took from memory), and holes, edges of d or f bands and compounds of Pb, Bi or Po weren't tested."}, "notes": ["Spin–orbit coupling is left out. Where an edge is made of the levels of Tl or Se, other than s levels, it can change that carrier's mass severalfold, and the other values change with the mass.", "Masses are in electron masses, at the polar phonons' energy from each band edge, and α is the Fröhlich coupling. The model leaves out short-range forces, which can trap a carrier whatever its α.", "Here k is in the reciprocal vectors of the cell that is given.", "The remaining notes are on the crystal's structure and ground state.", "The gap in r²SCAN is typically 20 to 30% too narrow, by our tests.", "With spin–orbit coupling a gap in r²SCAN is usually too narrow, so it needn't be nearer the real one than the gap without."], "caution": "Some of these results are doubtful; see the notes after them.", "structure": {"cell": {"a": 8.008, "b": 5.874, "c": 11.257}, "sites": [["Tl", "4c", 0.0153, 0.25, 0.2226], ["Tl", "4c", 0.3252, 0.25, 0.9186], ["Se", "4c", 0.2933, 0.25, 0.5712], ["O", "4c", 0.2537, 0.25, 0.4265], ["O", "4c", 0.4953, 0.25, 0.5982], ["O", "8d", 0.2077, 0.0176, 0.6277]], "relaxed_in": "r²SCAN", "starting_structure": "a measured one from the Crystallography Open Database"}, "values": {"electron_frohlich_coupling": null, "electron_polaron_binding_meV": null, "electron_polaron_mass_m_e": null, "hole_frohlich_coupling": 7.81, "hole_polaron_binding_meV": null, "hole_polaron_mass_m_e": null, "mean_longitudinal_polar_phonon_meV": 23}, "ground_state": {"method": "r²SCAN", "program": "dft", "energy_above_hull_meV_per_atom": 0, "magnetic_order": "none"}, "notes_on_the_results": {"notes": ["ε∞ is 3.78 and ε₀ is 21.5, and 1/ε∞ − 1/ε₀, as a mean over directions, is 0.217. The longitudinal polar modes that screen most lie between 12 and 106 meV. One mean stands for them only roughly.", "Electrons, at a point near k = (0.5, 0.33, 0): the conductivity mass is 0.84, and α uses ⟨√m⟩² = 0.79, over 2 bands. Summed over the polar modes, α is 5.02, and with a mean phonon of 23 meV the length √(ħ/2mω) is 14.4 Å. The polaron is bound by 126 meV, and its mass is 3.8. The bands' mixing, which is left out, would make the polaron heavier. By direction and band, the masses run from about 0.26 to 1.3 or more, so one mass stands for them only roughly. None of these numbers for the electrons counts as a value, since in r²SCAN another valley at a point near k = (0.37, 0, 0), or a flat stretch of the band, lies within 0.05 eV of their edge, and the model leaves that out.", "Holes, at a point near k = (0.36, 0, 0): the conductivity mass is 1.7, and α uses ⟨√m⟩² = 1.9. Summed over the polar modes, α is 7.81, and with a mean phonon of 23 meV the length √(ħ/2mω) is 9.2 Å. The polaron is bound by 219 meV, and its mass is 96. With the band's anisotropy, the coupling is taken to add to the polaron's mass as α = 8.79 would in a round band. By direction and band, the masses run from about 1.2 to 4.9 or more, so one mass stands for them only roughly. The polaron's binding and mass count as no value, since so strongly coupled a carrier may well trap itself and hop, which a large polaron's model doesn't describe.", "The lowest vibration at Γ, at 15 cm⁻¹, is too near zero to tell whether the crystal would distort.", "The remaining notes are on the crystal's structure and ground state.", "The ground state's band edges weren't searched for again with spin–orbit coupling, so its gap with that may be too wide."]}, "run_times": {"this_property": ["r²SCAN DFPT Γ-point phonons, permittivity and Born charges with their ground state (28 atoms, 16 k-points, further k-points of its own for the field's response): 77 s on 16 vCPUs (AMD EPYC).", "r²SCAN single point with band energies, 4 runs (28 atoms, 16 k-points): from 11 s (bands at 12 k-points) to 32 s (bands at 99 k-points) on 16 vCPUs (AMD EPYC), summing to 90 s.", "r²SCAN single point with band energies, 2 runs (28 atoms, 16 k-points, bands at 1 k-point): 18 s each on 4 vCPUs (AMD EPYC).", "Together these used 47 vCPU-minutes."]}}